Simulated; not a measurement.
{"material": "SrAg2Si2", "structure_type": "space group I4/mmm", "space_group": "I4/mmm (139)", "method": "Plane-wave PAW DFT, on a perfect, fully ordered crystal. r²SCAN, PBEsol and RPBE each relaxed it at 0 K within its space group, and searched its primitive cell for a lower electronic or magnetic state. Each keeps its own lattice. The main method is r²SCAN, whose lattice and moments any further method takes, with no such search. Spin–orbit coupling is left out unless it's named. The linearised Boltzmann equation was solved with harmonic phonons and their couplings from density-functional perturbation theory. It leaves out thermal expansion, anharmonicity, defects, and scattering by other electrons or by spins. A mean resistivity is that of the mean conductivity. A mean free path is the Fermi surface's ρλ over the resistivity, unless it's weighted by the current.", "lab_check": "This method missed its lab check. At room temperature the main method differed from the measured phonon-limited resistivities of 10 compounds by a factor of 1.6 on average (7 too low). Studies of one compound can differ by 70%. It differed from 16 less certain values, most of which include defects' resistance, by a factor of 1.9 on average (15 too low).", "conventional_cell_by_method": {"r²SCAN": {"a_A": 4.3863, "c_A": 10.4971}, "PBEsol": {"a_A": 4.3354, "c_A": 10.3898}, "RPBE": {"a_A": 4.4664, "c_A": 10.6416}}, "primitive_cell_in_r²SCAN": {"vectors_A": [[-2.1931, 2.1931, 5.2485], [2.1931, -2.1931, 5.2485], [2.1931, 2.1931, -5.2485]], "fractional_sites": [["Sr", 0.0, 0.0, 0.0], ["Ag", 0.75, 0.25, 0.5], ["Ag", 0.25, 0.75, 0.5], ["Si", 0.3891, 0.3891, 0.0], ["Si", 0.6109, 0.6109, 0.0]]}, "by_method": {"r²SCAN": {"resistivity_uohm_cm": {"295 K": {"along a": 11.9, "along c": 7.55, "mean": 9.99}, "373 K": {"along a": 15.5, "along c": 9.88, "mean": 13.0}, "673 K": {"along a": 29.2, "along c": 18.8, "mean": 24.7}}, "at_295_K": {"mean_free_path_nm": {"along a": 14.7, "along c": 16.5}, "current_weighted_mean_free_path_nm": {"along a": 15.3, "along c": 16.5}}, "on_the_0_K_Fermi_surface": {"electron_phonon_coupling": 0.258, "transport_coupling": {"along a": 0.273, "along c": 0.25}, "log_mean_phonon_meV": 18.4, "squared_plasma_energy_eV2": {"along a": 25.1, "along c": 35.9}}}, "PBEsol": {"resistivity_uohm_cm": {"295 K": {"along a": 10.8, "along c": 7.06, "mean": 9.17}, "373 K": {"along a": 14.1, "along c": 9.3, "mean": 12.0}, "673 K": {"along a": 27.0, "along c": 17.9, "mean": 23.1}}, "at_295_K": {"mean_free_path_nm": {"along a": 15.7, "along c": 17.6}, "current_weighted_mean_free_path_nm": {"along a": 16.4, "along c": 17.7}}, "on_the_0_K_Fermi_surface": {"electron_phonon_coupling": 0.233, "transport_coupling": {"along a": 0.247, "along c": 0.226}, "log_mean_phonon_meV": 18.6, "squared_plasma_energy_eV2": {"along a": 25.4, "along c": 35.3}}}, "RPBE": {"resistivity_uohm_cm": {"295 K": {"along a": 13.7, "along c": 8.11, "mean": 11.1}, "373 K": {"along a": 17.8, "along c": 10.6, "mean": 14.5}, "673 K": {"along a": 33.5, "along c": 20.1, "mean": 27.4}}, "at_295_K": {"mean_free_path_nm": {"along a": 13.4, "along c": 15.4}, "current_weighted_mean_free_path_nm": {"along a": 14.1, "along c": 15.3}}, "on_the_0_K_Fermi_surface": {"electron_phonon_coupling": 0.266, "transport_coupling": {"along a": 0.275, "along c": 0.253}, "log_mean_phonon_meV": 17.3, "squared_plasma_energy_eV2": {"along a": 22.3, "along c": 34.1}}}, "r²SCAN with spin–orbit coupling": {"resistivity_uohm_cm": {"295 K": {"along a": 12.0, "along c": 7.61, "mean": 10.1}, "373 K": {"along a": 15.6, "along c": 9.96, "mean": 13.1}, "673 K": {"along a": 29.5, "along c": 18.9, "mean": 24.9}}, "at_295_K": {"mean_free_path_nm": {"along a": 14.6, "along c": 16.4}, "current_weighted_mean_free_path_nm": {"along a": 15.2, "along c": 16.4}}, "on_the_0_K_Fermi_surface": {"electron_phonon_coupling": 0.259, "transport_coupling": {"along a": 0.274, "along c": 0.251}, "log_mean_phonon_meV": 18.3, "squared_plasma_energy_eV2": {"along a": 25.1, "along c": 35.7}}}}, "mean_resistivity_at_295_K": {"range_across_methods_as_percent_of_their_mean": 19.0, "over_copper's_in_the_same_functional": {"r²SCAN": 6.02, "PBEsol": 5.66, "RPBE": 5.97, "r²SCAN with spin–orbit coupling": 6.07}}, "convergence_in_r²SCAN_at_295_K": {"meshes": {"electrons": [20, 20, 20], "phonons": [4, 4, 4], "scattering": [16, 16, 16]}, "compared_with": "only a scattering mesh of half the divisions", "largest_change_of_the_resistivity_along_an_axis_percent": 0.0}, "run_times": ["r²SCAN relaxation of the crystal, with a search for lower electronic states, in the DFT code (5 atoms): 353 s on 32 vCPUs (Intel Xeon).", "PBEsol relaxation of the crystal, with a search for lower electronic states, in the DFT code (5 atoms): 108 s on 32 vCPUs (AMD EPYC).", "RPBE relaxation of the crystal, with a search for lower electronic states, in the DFT code (5 atoms): 124 s on 32 vCPUs (AMD EPYC).", "r²SCAN phonons and phonon-limited resistivity, in the DFT code (5 atoms): 146 s on one H100.", "PBEsol phonons and phonon-limited resistivity, in the DFT code (5 atoms): 817 s on 32 vCPUs (AMD EPYC 9755).", "RPBE phonons and phonon-limited resistivity, in the DFT code (5 atoms): 73 s on one H100.", "r²SCAN with spin–orbit coupling phonons and phonon-limited resistivity, in the DFT code, 2 runs (5 atoms): 488 to 525 s each on one H100.", "r²SCAN phonons and phonon-limited resistivity, in the DFT code (5 atoms): 2,506 s on 32 vCPUs (Intel Xeon).", "PBEsol phonons and phonon-limited resistivity, in the DFT code (5 atoms): 81 s on one H100.", "RPBE phonons and phonon-limited resistivity, in the DFT code (5 atoms): 2,621 s on 32 vCPUs (Intel Xeon)."]}